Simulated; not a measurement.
{"formula": "BaGe2", "space_group": "I4_1/amd", "property": "relaxed structure and ground state", "method": {"name": "BEEF-vdW", "program": "VASP 6.6.1", "in_general": "The crystal is relaxed with density functional theory in VASP, a plane-wave PAW code, using BEEF-vdW, a nonlocal van der Waals functional that was trained on molecules, solids and surfaces, with spin. DFT starts from a learned potential's guess (PET-MAD or PET-OMat) where that lies near the starting structure, and from the starting structure too where the guess goes far. A few collinear magnetic orders are tried wherever a moment survives, and the relaxation keeps the starting symmetry unless such an order lowers it. All this is at 0 K, for perfectly ordered crystals, without zero-point energy, spin–orbit coupling or a Hubbard U. VASP gives the energies, forces and stresses, and our own optimiser moves the atoms and the cell, with the stress corrected for the finite cutoff."}, "values": {"volume_Å3_per_atom": 29.29, "density_g_per_cm3": 5.34, "formation_energy_eV_per_atom": -0.515, "band_gap_eV": 0.0, "magnetic_order": "none"}, "structure": {"origin_choice": 2, "cell": {"a": 4.84, "c": 15.003}, "sites": [["Ba", "4a", 0, 0.75, 0.125], ["Ge", "8e", 0, 0.25, 0.2918]], "relaxed_in": "BEEF-vdW", "starting_structure": "a measured one from the Crystallography Open Database", "before_relaxation": {"space_group": "I4_1/amd", "origin_choice": 2, "cell": {"a": 4.769, "c": 14.737}, "sites": [["Ba", "4a", 0, 0.75, 0.125], ["Ge", "8e", 0, 0.25, 0.2918]]}}, "measured": ["Measured at an unlisted temperature: a = 4.769 Å and c = 14.737 Å (Zeitschrift für Naturforschung B 35, 397, 1980; COD 7221343). That crystal was made under high pressure. The relaxed volume is 4.9% larger. In the measured cell, the relaxed fractional coordinates put every atom within 0.01 Å of its measured place."], "notes_on_the_results": {"notes": ["Relaxed BaGe₂: space group I4_1/amd, 6 atoms in the primitive cell, 29.29 Å³ per atom, 5.34 g/cm³", "Neighbours: Ba has 12 Ge (4 at 3.48 and 8 at 3.64 Å). Ge has 3 Ge (1 at 2.50 and 2 at 2.73 Å) and 6 Ba (2 at 3.48 and 4 at 3.64 Å).", "Formation energy: −0.515 eV per atom, from bcc Ba (space group Im-3m) and Ge (space group Fd-3m).", "Magnetism: no moments survive from a start with parallel spins.", "Band gap (BEEF-vdW): none, so it is a metal. The density of states at the Fermi level, averaged over about 0.1 eV, is 0.44 per eV per atom."]}, "run_times": {"this_calculation": ["VASP, BEEF-vdW single point, 2 runs (6 atoms): 35 s (32 k-points, spin-polarised, light settings) and 62 s (256 k-points) on 16 vCPUs.", "The learned potential PET-OMat, finite-difference Hessian to precondition DFT's relaxation (6 atoms): 11 s on 4 vCPUs (Intel Xeon).", "VASP, BEEF-vdW relaxation (6 atoms, 147 k-points, 3 steps): 84 s on 16 vCPUs (Intel Xeon).", "VASP, BEEF-vdW single point with band energies (6 atoms, 243 k-points, bands at 87 k-points): 93 s on 16 vCPUs (Intel Xeon).", "Together these used 74 vCPU-minutes."]}}